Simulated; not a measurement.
{"formula": "RbLiRuCl6", "space_group": "P312", "property": "electric field gradients and quadrupole couplings", "method": {"name": "r²SCAN+rVV10", "program": "dft", "known_error": "In our tests on 74 crystals, none a known magnet or with a U, 83 quadrupole couplings lay typically 10% from the measured ones, but small ones can be far off, and in four salts with nearly degenerate d orbitals Fe's Mössbauer splittings were mostly 1.6 to 3 times too large."}, "notes": ["The gradients are for atoms at rest. Vzz is the tensor's principal value of largest size. A coupling is the size of eQVzz/h, for the isotope's tabulated quadrupole moment Q (Stone, IAEA, INDC(NDS)-0833, 2021).", "The gradients are those of the magnetic state, whose order, uneven filling of the orbitals or slight distortion can give a site a gradient or an asymmetry that the structure's symmetry forbids. Where it makes a site's atoms differ, the largest is given. An NQR line leaves out the hyperfine field of that order, which would split it.", "The remaining notes are on the crystal's structure and ground state.", "Without a U, the gap in r²SCAN+rVV10 of a compound with moments on an open d shell can be several times too narrow.", "r²SCAN+rVV10 can choose the wrong magnetic order, or give one to a crystal that really has none."], "caution": "The crystal's structure or ground state is in some doubt; see the notes after the results.", "values": {"sites": {"Rb": {"Vzz_1e21_V_per_m2": -3.5, "asymmetry": 0.0, "isotope": "87Rb", "quadrupole_coupling_size_MHz": 11.3, "highest_NQR_line_MHz": 5.64}, "Li": {"Vzz_1e21_V_per_m2": 0.018, "asymmetry": 0.0, "isotope": "7Li", "quadrupole_coupling_size_MHz": 0.018, "highest_NQR_line_MHz": 0.009}, "Ru": {"Vzz_1e21_V_per_m2": -21.4, "asymmetry": 0.0, "isotope": "101Ru", "quadrupole_coupling_size_MHz": 238, "highest_NQR_line_MHz": 71.3}, "Cl": {"Vzz_1e21_V_per_m2": 17.7, "asymmetry": 0.21, "Vzz_axis": "towards a neighbouring Ru", "isotope": "35Cl", "quadrupole_coupling_size_MHz": 35.0, "highest_NQR_line_MHz": 17.6}}}, "structure": {"cell": {"a": 6.294, "c": 7.239}, "sites": [["Rb", "1a", 0, 0, 0], ["Li", "1d", "1/3", "2/3", 0.5], ["Ru", "1f", "2/3", "1/3", 0.5], ["Cl", "6l", 0.3763, 0.0202, 0.6871]], "relaxed_in": "r²SCAN+rVV10", "starting_structure": "a calculated one from the Alexandria database"}, "ground_state": {"method": "r²SCAN+rVV10", "program": "dft", "energy_above_hull_meV_per_atom": 63, "magnetic_order": "ferromagnetic", "kind_of_order_is_decided_in_this_method": false}, "notes_on_the_results": {"notes": ["By Löwdin's projections, Cl's p orbital along the axis of Vzz holds 1.62 electrons, and the two across it 1.92 each on average. These counts move charge from anions to cations, so they compare only between sites with like neighbours, and to about 0.03 electron. In our tests such counts followed large changes of a gradient, but not always those of about 10%.", "The remaining notes are on the crystal's structure and ground state.", "The magnetic order is undecided, since the lowest states are too close to rank with confidence.", "The ground state leaves out spin–orbit coupling, which is strong on Ru, and can change or remove the moments, and with them the order and any gap."]}, "run_times": {"this_property": ["r²SCAN+rVV10 single point with electric field gradients (9 atoms, 192 k-points, spin-polarised): 83 s on 4 vCPUs (Intel Xeon).", "r²SCAN+rVV10 single point (9 atoms, 192 k-points, spin-polarised): 91 s on 4 vCPUs (Intel Xeon).", "Together these used 12 vCPU-minutes."]}}